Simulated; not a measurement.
{"formula": "CaBi2Se4", "space_group": "Cmcm", "property": "Bader charges", "method": {"name": "r²SCAN+rVV10, with Bader's analysis of the density", "program": "our DFT code", "known_error": "In our tests on over 100 crystals, our DFT code's and VASP's mean charges of an element differed by 0.01 e in the median, and by about 0.3 e at most, in perchlorates, where our DFT code's match a calculation with all the electrons."}, "notes": ["Sites are numbered by element in the order of the structure's list, and are given only where an element's atoms differ by 0.05 e or more.", "A Bader charge is not an oxidation state: in a salt it's usually smaller, and in an alloy it also counts how the atoms share the space.", "Our own script averages the atoms' charges, and gives any maximum of the density on a bond between two like atoms of a non-metal or metalloid to those atoms.", "The values leave out spin–orbit coupling.", "The remaining notes are on the crystal's structure and ground state.", "The ground state's two gaps alone don't show whether spin–orbit coupling has inverted the bands.", "Without spin–orbit coupling, the gap in r²SCAN+rVV10 of a compound of Pb, Bi or Po can be far wider than the real one, as it is in PbTe and Bi₂Te₃.", "With spin–orbit coupling a gap in r²SCAN+rVV10 is usually too narrow, unless the bands are inverted, so it needn't be nearer the real one than the gap without."], "caution": "The crystal's structure or ground state is in some doubt; see the notes after the results.", "values": {"mean_charges_e": {"Ca": 1.53, "Bi": 1.19, "Se": -0.98}, "charges_of_unlike_sites_e": {"Se1": -0.92, "Se2": -1.05, "Se3": -0.98}, "mean_basin_volumes_Å3": {"Ca": 14.9, "Bi": 23.3, "Se": 33.8}}, "structure": {"cell": {"a": 4.1, "b": 13.604, "c": 14.118}, "sites": [["Ca", "4c", 0, 0.1145, 0.25], ["Bi", "8f", 0, 0.3654, 0.0734], ["Se", "4a", 0, 0, 0], ["Se", "4c", 0, 0.4649, 0.25], ["Se", "8f", 0, 0.2778, 0.6214]], "relaxed_in": "r²SCAN+rVV10", "starting_structure": "a calculated one from the Alexandria database"}, "ground_state": {"method": "r²SCAN+rVV10", "program": "our DFT code", "energy_above_hull_meV_per_atom": 63, "magnetic_order": "none"}, "notes_on_the_results": {"notes": ["The remaining notes are on the crystal's structure and ground state.", "Another structure of this formula, one from Alexandria in space group R-3m, lies 44 meV per atom below the crystal."]}, "run_times": {"this_property": ["Our DFT code, r²SCAN+rVV10 single point with Bader charges (14 atoms, 96 k-points): 49 s on 4 vCPUs (Intel Xeon)."]}}